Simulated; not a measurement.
{"formula": "Bi2O3", "space_group": "P4_2/nmc", "property": "relaxed structure and formation energy", "method": {"name": "r²SCAN", "program": "dft", "known_error": "On oxides and halides in our tests, it missed measured formation enthalpies by 0.07 eV per atom and volumes by 1% on average. Its competing phases and elements may have used any of our builds. Put on one zero, their energies agreed within 0.13 meV per atom in nine of ten, but about one magnetic run in fifty ended in another state."}, "notes": ["A learned potential took the relaxation's first steps, and DFT finished it. No distortion of lower symmetry was looked for, except any that an order of spins or orbitals brings, so the crystal may be unstable against one.", "The values with spin–orbit coupling rest on a further run, with no atom moved. All the others leave it out. In our tests on four compounds of Pb, formation energies lay 0.12 eV per atom below measured enthalpies on average without the coupling, and 0.03 below with it.", "The hull is built from a list of measured and predicted phases of these elements, in the same method. Most of those were relaxed by a learned potential and then loosely by DFT, which in a few left the potential's cell as it was.", "Without spin–orbit coupling, which lowers free atoms of Tl, Pb, Bi and Po, the cohesive energy is too high.", "A label such as O1 counts that element's sites, in the structure's order.", "The formation energy is relative to rhombohedral Bi and O₂ molecules.", "The gap in r²SCAN is typically 20 to 30% too narrow, by our tests.", "With spin–orbit coupling a gap in r²SCAN is usually too narrow, so it needn't be nearer the real one than the gap without."], "caution": "Some of these results are doubtful; see the notes after them.", "structure": {"origin_choice": 2, "cell": {"a": 7.762, "c": 5.665}, "sites": [["Bi", "8g", 0.25, 0.0047, 0.0062], ["O", "4d", 0.25, 0.25, 0.3517], ["O", "8f", 0.5499, 0.4501, 0.25]], "relaxed_in": "r²SCAN", "before_relaxation": {"source": "a calculated one from the Open Quantum Materials Database", "space_group": "P4_2/nmc", "origin_choice": 2, "cell": {"a": 7.697, "c": 5.604}, "sites": [["Bi", "8g", 0.25, 0.0033, 0.019], ["O", "4d", 0.25, 0.25, 0.3486], ["O", "8f", 0.5464, 0.4536, 0.25]]}}, "values": {"formation_energy_eV_per_atom": -1.27, "energy_above_hull_meV_per_atom": 13, "cohesive_energy_eV_per_atom": 3.89, "band_gap_eV": 1.81, "gap_is_direct": false, "least_direct_gap_eV": 2.07, "density_g_per_cm3": 9.07, "volume_Å3_per_atom": 17.06, "magnetic_order": "none", "formation_energy_with_spin_orbit_eV_per_atom": -1.099, "band_gap_with_spin_orbit_eV": 1.71, "least_direct_gap_with_spin_orbit_eV": 1.96, "dimensions_of_bonding": 3, "is_polar": false, "nearest_neighbours_Å": {"Bi–O": 2.1}, "neighbours": {"Bi": "6 O (1 at 2.10, 2 at 2.17 and 3 at 2.73 Å) [BiO₃ trigonal pyramid]", "O1": "4 Bi (2 at 2.10 and 2 at 2.73 Å, the nearest two 131° apart)", "O2": "4 Bi (2 at 2.17 and 2 at 2.73 Å, the nearest two 137° apart)"}, "shortest_distances_of_other_pairs_Å": {"Bi–Bi": 3.81}, "lowest_mixture_of_other_formulas": [{"formula": "Bi25O38", "space_group": "P1", "share_of_atoms": 0.995, "formation_energy_eV_per_atom": -1.247, "structure_is_from": "the Materials Project"}, {"formula": "Bi", "share_of_atoms": 0.005}], "energy_above_that_mixture_meV_per_atom": -30}, "measured": ["Measured at an unlisted temperature, in space group P-42_1c: a = 7.739 Å and c = 5.636 Å (Blower and Greaves, Acta Crystallographica C, 1988; COD 9007723). The relaxed volume is 1.1% larger. The relaxed crystal is more symmetric than the measured one: its cell's shape differs by strains of up to 0.1%, and its atoms are displaced by up to 0.20 Å.", "The measured optical gap is 2.27 eV, from a Tauc plot for an indirect gap, at an unstated temperature, by diffuse reflectance, on a powder, for the crystal whose published structure has space group P-42_1c (Cadenbach et al., Molecules, 2025).", "Measured on Bi2O3 (phase not stated): band gap 2.8 eV (300 K, direct).", "Measured on Bi2O3 (β, tetragonal, P-421c): band gap 2.58 eV.", "Measured on Bi2O3 (α): band gap 2.85 eV (indirect).", "Measured on Bi2O3 (P21/c): cohesive energy 3.61 eV per atom (heats of formation).", "Measured on Bi2O3 (monoclinic, P21/c): cohesive energy 3.573 eV per atom (0 K).", "Measured on Bi2O3 (α (bismite), P21/c): density 9.371 g/cm³ (X-ray).", "Measured on Bi2O3 (bismite, P21/c): density 9 g/cm³.", "Measured on Bi2O3 (monoclinic, P21/c): density 9200 kg/m³, or 9.2 g/cm³.", "Measured on Bi2O3 (P21/c): formation enthalpy -578 kJ/mol (298 K).", "Measured on Bi2O3 (monoclinic, P21/c): formation enthalpy -1.19 eV/atom (298 K).", "Measured on Bi2O3 (P-421c): volume 16.88 Å³/atom (diffraction).", "Measured on Bi2O3 (P-421c): volume 16.91 Å³/atom (diffraction)."], "notes_on_the_results": {"notes": ["Through its 6 O, Bi shares edges with 7 Bi, and corners with 4 Bi (Bi–O–Bi 92 to 137°).", "The strongest bonds, judged by their lengths, form layers, but the longer bonds between those, of which the shortest is Bi–O at 2.73 Å, add up to enough for the network to count as three-dimensional. They wouldn't if all were about 0.1 Å longer, so calling it three-dimensional says little about how firmly the layers hold.", "The crystal lies 13 meV per atom above another structure of this formula, a measured one (COD 1526458) in space group P2_1/c. That structure has a formation energy of −1.284 eV per atom and 16.7 Å³ per atom, and is listed with 20 atoms in its primitive cell. On its own mesh of k-points, that structure's gap is 2.8 eV in r²SCAN.", "No moments survive from a start with parallel spins.", "The band gap is indirect, from a point near k = (0.4, 0.4, 0) to Γ. The least direct gap lies at Γ. Here k is in the reciprocal axes of the conventional cell."]}, "run_times": {"relaxation_and_ground_state": ["The learned potential PET-MAD, first guess at the structure, which DFT may not use (20 atoms): 14 s on 4 vCPUs (AMD EPYC).", "r²SCAN single point, 2 runs (20 atoms): 11 s (16 k-points) and 16 s (36 k-points, spin-polarised) on 4 vCPUs (AMD EPYC).", "r²SCAN relaxation (20 atoms, 36 k-points, 7 steps): 20 s on 4 vCPUs (AMD EPYC).", "r²SCAN relaxation (20 atoms, 175 k-points, 2 steps): 10 s on 16 vCPUs (AMD EPYC).", "r²SCAN single point with band energies (20 atoms, 36 k-points, bands at 39 k-points): 9 s on 16 vCPUs (AMD EPYC).", "r²SCAN single point with band energies (20 atoms, 36 k-points, bands at 6 k-points): 12 s on 4 vCPUs (AMD EPYC).", "r²SCAN+SOC single point with band energies, 2 runs (20 atoms, 16 k-points): 9 s (bands at 13 k-points) and 13 s (with a search for the band edges over many further k-points) on 16 vCPUs (AMD EPYC).", "Together these used 16 vCPU-minutes."]}}